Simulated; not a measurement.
{"material": "Ni(001) on Co-ended CoSi(111) (FeSi structure)", "family": "metal films on ceramics with which they would react", "design": {"metal": "Ni(001)", "substrate": "CoSi(111):Co"}, "method": "The DFT code. r²SCAN+rVV10 with PAW at 450 eV, with spin where the film is Fe, Co, Ni or Cr. A film of four planes (six for Ga, Sb and Bi) is strained to share a cell with the ceramic's slab, usually of up to 140 atoms. PET-MAD picks the best of 16 placings, and DFT relaxes the ceramic's upper half and the film's two nearest planes, with the rest of the film rigid. Barriers use the bulk's HSE06 band edges. Each material's crystal, surface energy and band edges were calculated once beforehand, and aren't among a design's timed runs.", "check_against_measurements": {"summary": "This method failed its check. On 45 pairs that would react, changes in the work of adhesion were 1.3 J/m² from those of liquid drops, mostly read at second hand, where 0.45 was allowed and predicting none gives 0.94. Under half of the large changes had the right sign. The drops' works were divided by 0.78, for temperature. A real drop lies on the products of its reaction, while this film lies on the unreacted crystal. The angle was not scored, and the height and any barrier are unchecked.", "properties": {}}, "no_result": "The electrons did not reach self-consistency.", "run_times": ["search of a film's placings with PET-MAD (212 atoms): 374 s on 16 vCPUs (AMD EPYC).", "a step, with no result: 13,985 s on 60 vCPUs (AMD EPYC).", "r²SCAN+rVV10 relaxation of a slab, 2 runs (84 to 128 atoms): 161 to 189 s each on 16 vCPUs (AMD EPYC)."]}